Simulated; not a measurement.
{"step": "Rh(CH3C(O)CHC(CH2)O)* → Rh* + CH3C(O)CHC(CH2)O*", "face": "MnP-type RhSi(011)", "about": "Part of a network of reactions for the thermal atomic layer deposition of RhSi on itself. The slab was cut from the crystal at rev-vdW-DF2's lattice (a = 5.570, b = 3.107, c = 6.393 Å), and is 7.0 Å thick, with its lowest 50% of atoms held and Si outermost. In rev-vdW-DF2 it had the lowest surface energy of 38 endings of 9 low-index faces that aren't polar, each in its smallest cell, at chemical potentials midway between those of the film's equilibria with its two neighbouring solids. In rev-vdW-DF2's tests of this slab with Cl, CO and an adatom, a finer k-mesh than the energies' moved an energy of adsorption by up to 0.02 eV (1.2%), and more held layers by 0.05 eV (3.8%), where the percentages are of those energies' mean size. The film is taken to be this form of the crystal, though it may grow in another, or be amorphous.", "method": "Plane-wave PAW DFT in our DFT code. rev-vdW-DF2 made the structures and vibrations, from starts that learned potentials proposed, and r²SCAN+rVV10, optB88-vdW and RPBE are single points on those structures. optB88-vdW is close kin to rev-vdW-DF2, so their agreement shows little, and RPBE has no dispersion, so it binds large fragments too weakly. A star marks what is adsorbed. Each fragment is alone in its cell on a clean face, where a film that grows is crowded and rough. Energies are electronic, with no zero-point energy unless they say so. The slab is Rh48Si48, with its lowest 48 atoms held, in a cell of 1.58 nm² by 25 Å, with a dipole correction. Its k-mesh is 2×2 shifted for structures and 2×2 shifted for energies, which are extrapolated from a Gaussian smearing of 0.2 eV. Each energy had a search for lower electronic states. rev-vdW-DF2's also tested for a magnet, and the other methods have spin only where it found one. Wavenumbers are with the slab held still, so by the reduced mass the stretch of a bond to one of its atoms is too low, by up to about half where that atom is much the lighter. Reactants and products are each at their lowest found, and apart, from runs that aren't among those timed here. Atoms count as bonded within 1.22 times the sum of their covalent radii plus 0.1 Å, and hollows of different stacking aren't told apart.", "search": "The learned potential PET-MAD began 32 scans, and refined the lowest, which it also tried at 24 other places. Another learned potential climbed from 32 copies of the lowest tops. DFT tried 3 of the lowest paths, and a lower one may exist. Moves between sites and conformers are taken to be faster than the step. One calculator jumped between all these structures, which is the likely cause of any warning on its trajectory's energy.", "known_errors": ["Against 15 barriers of small molecules on Ru, Rh, Ir and NiAl, derived from measurements (three are those of functionals that match molecular beams, one of them RPBE), the mean absolute error was 0.41 eV (46% of the mean size) in rev-vdW-DF2, 0.50 (55%) in r²SCAN+rVV10, 0.35 (39%) in optB88-vdW and 0.16 (18%) in RPBE. On average rev-vdW-DF2 put the 7 from the gas 0.56 eV (77%) too low, the 5 splittings on the surface 0.29 eV (31%) too low and the 3 recombinations 0.28 eV (22%) too high. In rev-vdW-DF2, 29 differences between them of over 0.2 eV (0.87 on average) were 58% off, and 86% had the right sign. So rev-vdW-DF2 missed our pass mark (0.2 eV and 25%, with differences under 50% off and 85% right in sign). RPBE met it. Trends between faces are barely tested. No measured case had a halogen, a precursor or a large ligand, or was on Mo or a silicide.", "In all 26 whole reactions that were checked against tabulated enthalpies (of metal halides, carbonyls and RuO₄), all four methods put the way from the gaseous precursor to the film too far uphill, by a mean 1.6 to 1.9 eV a molecule (47% to 57% of the mean size). Their spread doesn't show this error, and how it's shared among the steps is unknown.", "A random 162 steps were searched again on PET-MAD alone, about three times as hard and from another seed. In rev-vdW-DF2 its top was over 0.1 eV lower (about 14% of a typical barrier) in 24, and that much higher in 11. Only 10 of the lower ones were converged saddles that lead to the products, and those were at most 0.5 eV lower.", "As a test of the program alone, VASP made r²SCAN+rVV10 single points on the same structures for 1099 steps of smaller fragments without spin. Its barriers differed from our DFT code's by a mean 0.004 eV (0.6% of their mean size), and by at most 0.03."], "outcome": "The top is a saddle that was converged on DFT's forces, with a negative curvature along its mode. DFT relaxations from its two sides gave the structures before and after it. Those could stop at 0.05 eV/Å, so either may be a shelf and no true minimum.", "top_above_the_reactants_eV": {"rev-vdW-DF2": 1.03, "r²SCAN+rVV10": 1.19, "optB88-vdW": 1.02, "RPBE": 1.06, "range": "0.17 eV, 16% of their mean size (0.17 eV without RPBE)"}, "reaction_energy_eV": {"rev-vdW-DF2": -0.02, "r²SCAN+rVV10": 0.06, "optB88-vdW": 0.0, "RPBE": 0.26, "range": "0.28 eV, of values near zero (0.08 eV without RPBE)", "signs": "too near zero to tell"}, "rates": {"about": "By transition-state theory, at kT/h over the highest in free energy of the top and the two sides, with no tunnelling, diffusion or count of equivalent paths. Where two fragments meet, a constant is per site, and is to be multiplied by both coverages. The adsorbate's atoms vibrate harmonically on a rigid slab, with imaginary modes and those under 50 cm⁻¹ raised to that, which understates the entropy of what is loosely bound.", "°C": [200, 300, 400], "forward": {"rev-vdW-DF2_zero_point_change_to_the_top_eV": -0.02, "rev-vdW-DF2_prefactor_over_the_top_at_300_°C_per_s": "5.3e+12", "log10_rate_constant_per_s": {"rev-vdW-DF2": [1.9, 3.8, 5.2], "r²SCAN+rVV10": [0.2, 2.4, 3.9], "optB88-vdW": [2.0, 3.9, 5.3], "RPBE": [1.6, 3.5, 4.9], "range": [1.8, 1.5, 1.4], "range_without_RPBE": [1.8, 1.5, 1.4]}}, "backward": {"rev-vdW-DF2_zero_point_change_to_the_top_eV": 0.01, "rev-vdW-DF2_prefactor_over_the_top_at_300_°C_per_s": "1.2e+13", "log10_rate_constant_per_s": {"rev-vdW-DF2": [1.7, 3.7, 5.1], "r²SCAN+rVV10": [0.9, 3.1, 4.6], "optB88-vdW": [2.1, 4.0, 5.4], "RPBE": [4.4, 5.9, 7.0], "range": [3.5, 2.8, 2.4], "range_without_RPBE": [1.2, 0.9, 0.8]}}}, "in_rev-vdW-DF2": {"apart": {"Rh(CH3C(O)CHC(CH2)O)*": "Rh to 4 Rh and 2 Si; C to 1 Si; O to 1 Si", "Rh*": "Rh to 4 Rh and 2 Si", "CH3C(O)CHC(CH2)O*": "C to 1 Si; O to 1 Si (×2)"}, "along_the_path": {"before": {"eV_against_the_top_on_the_structures_mesh": -0.86, "parting_Rh1–O6_Å": 2.13, "bonded": "Rh to 4 Rh and 2 Si; C to 1 Si; O to 1 Si"}, "top": {"eV_against_the_top_on_the_structures_mesh": 0.0, "parting_Rh1–O6_Å": 3.07, "bonded": "Rh to 4 Rh and 2 Si; C to 1 Si; O to 1 Si (×2)"}, "after": {"eV_against_the_top_on_the_structures_mesh": -0.15, "parting_Rh1–O6_Å": 3.59, "bonded": "Rh to 4 Rh and 2 Si; C to 1 Si; O to 1 Si (×2)"}}, "at_the_top": {"bonds_to_the_slab_Å": {"Rh1–Si(s)": [2.23, 2.35], "Rh1–Rh(s)": [2.66, 2.78, 2.89, 2.92], "C2–Si(s)": [1.99], "O6–Si(s)": [2.26], "O14–Si(s)": [1.78]}, "own_bonds_Å": {"C2–C5": 1.47, "C5–O6": 1.29, "C5–C7": 1.43, "C7–C9": 1.38, "C9–C10": 1.49, "C9–O14": 1.33}, "bader_charge_e": -2.05, "bader_charges_e": {"Rh1": -0.55, "C2": -0.55, "C5": 0.74, "O6": -1.15, "C7": -0.05, "C9": 0.62, "C10": 0.02, "O14": -1.31}, "work_function_eV": {"clean": 4.84, "with_it": 4.42}, "d_band_centre_of_the_bonded_atoms_when_clean_eV": -2.06, "largest_move_of_a_slab_atom_Å": 0.43, "wavenumbers_cm-1": "115i 43 78 120 122 141 147 179 188 201 263 288 382 418 435 522 561 656 701 740 779 925 931 991 1002 1006 1017 1149 1247 1328 1345 1393 1406 1416 1435 1542 2901 2953 2986 3034 3051 3112", "structure_Å": "Rh1 0.00 0.00 0.85; C2 -2.81 1.82 2.20; H3 -1.72 1.82 2.40; H4 -3.31 2.64 2.72; C5 -3.44 0.50 2.36; O6 -2.84 -0.54 1.89; C7 -4.80 0.45 2.81; H8 -5.21 1.32 3.32; C9 -5.57 -0.68 2.70; C10 -6.91 -0.85 3.32; H11 -7.67 -0.85 2.51; H12 -7.14 -0.05 4.03; H13 -6.97 -1.83 3.81; O14 -5.18 -1.71 1.94; Si(s) -0.07 0.12 -1.49; Rh(s) -2.35 -0.17 -0.88; Rh(s) 2.02 1.25 -0.79; Rh(s) -0.62 2.32 -0.54; Rh(s) -0.34 -2.19 -0.61; Si(s) 1.88 -1.06 0.28; Si(s) -2.90 2.00 0.23; Si(s) -4.32 -1.39 0.42"}}, "run_times": ["a search for a fragment's poses with the learned potential PET-MAD (110 atoms): 825 s on 16 vCPUs (AMD EPYC).", "a search for a step's saddles with the learned potential PET-MAD (110 atoms): 1,085 s on 16 vCPUs (AMD EPYC).", "rev-vdW-DF2 search for a saddle and its ends in our DFT code, with the learned potential PET-MAD choosing the steps, 2 runs (110 atoms): 769 to 829 s each on 16 vCPUs (AMD EPYC, Intel Xeon).", "rev-vdW-DF2 relaxation of a slab in our DFT code (96 atoms): 34 s on 16 vCPUs (AMD EPYC).", "rev-vdW-DF2 single point on a slab in our DFT code, with a search for lower electronic states, 3 runs (96 to 110 atoms): 30 to 315 s each on 16 vCPUs (AMD EPYC).", "r²SCAN+rVV10 single point on a slab in our DFT code, with a search for lower electronic states, 2 runs (96 to 110 atoms): 138 to 488 s each on 16 vCPUs (AMD EPYC, Intel Xeon).", "optB88-vdW single point on a slab in our DFT code, with a search for lower electronic states, 2 runs (96 to 110 atoms): 26 to 219 s each on 16 vCPUs (AMD EPYC, Intel Xeon).", "RPBE single point on a slab in our DFT code, with a search for lower electronic states, 2 runs (96 to 110 atoms): 19 to 41 s each on 16 vCPUs (AMD EPYC).", "searches for saddles and their ends with a learned potential, and not DFT (110 atoms): 13 s on one shared H100.", "rev-vdW-DF2 force constants of an adsorbate by finite differences in our DFT code, 3 runs (110 atoms): 873 to 1,717 s each on 16 vCPUs (AMD EPYC, Intel Xeon)."]}